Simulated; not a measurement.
{"formula": "Rb2BeAsH", "space_group": "P2_1/m", "property": "relaxed structure and formation energy", "method": {"name": "r²SCAN+rVV10", "program": "dft"}, "notes": ["A learned potential took the relaxation's first steps, and DFT finished it. No distortion of lower symmetry was looked for, except any that an order of spins or orbitals brings, so the crystal may be unstable against one.", "The hull is built from a list of measured and predicted phases of these elements, in the same method. Most of those were relaxed by a learned potential and then loosely by DFT, which in a few left the potential's cell as it was.", "The formation energy leaves out zero-point energy, which matters with so much hydrogen.", "A label such as Rb1 counts that element's sites, in the structure's order.", "The formation energy is relative to bcc Rb, hcp Be, grey As and H₂ molecules.", "Our list of phases has no other structure of this formula, so none was compared.", "The gap in r²SCAN+rVV10 is typically 20 to 30% too narrow, by our tests."], "structure": {"cell": {"a": 6.949, "b": 3.905, "c": 9.969, "beta": 110.4}, "sites": [["Rb", "2e", 0.2158, 0.25, 0.4082], ["Rb", "2e", 0.7349, 0.25, 0.9481], ["Be", "2e", 0.2187, 0.25, 0.7595], ["As", "2e", 0.6583, 0.25, 0.279], ["H", "2e", 0.0506, 0.25, 0.8192]], "relaxed_in": "r²SCAN+rVV10", "before_relaxation": {"source": "a calculated one from the Alexandria database", "space_group": "P2_1/m", "cell": {"a": 7.064, "b": 3.949, "c": 10.129, "beta": 110.07}, "sites": [["Rb", "2e", 0.2136, 0.25, 0.4111], ["Rb", "2e", 0.7297, 0.25, 0.9471], ["Be", "2e", 0.218, 0.25, 0.7615], ["As", "2e", 0.6602, 0.25, 0.2785], ["H", "2e", 0.0529, 0.25, 0.8213]]}}, "values": {"formation_energy_eV_per_atom": -0.429, "energy_above_hull_meV_per_atom": 61, "cohesive_energy_eV_per_atom": 2.62, "band_gap_eV": 2.03, "gap_is_direct": false, "least_direct_gap_eV": 2.07, "density_g_per_cm3": 3.35, "volume_Å3_per_atom": 25.36, "magnetic_order": "none", "dimensions_of_bonding": 3, "is_polar": false, "nearest_neighbours_Å": {"Be–H": 1.48, "Be–As": 2.22, "Rb–H": 2.9}, "neighbours": {"Rb1": "2 H at 3.07 Å (79° apart), 3 Be at 3.49 Å and 4 As (2 at 3.52, 1 at 3.63 and 1 at 3.73 Å)", "Rb2": "3 H (1 at 2.90 and 2 at 3.00 Å), 3 Be (1 at 3.42 and 2 at 3.43 Å) and 3 As (2 at 3.48 and 1 at 3.52 Å)", "Be": "1 H at 1.48 Å and 2 As at 2.22 Å (As–Be–As 123°) [BeHAs₂ trigonal plane]", "As": "2 Be at 2.22 Å (123° apart) and 7 Rb at 3.48 to 3.73 Å", "H": "1 Be at 1.48 Å and 5 Rb (1 at 2.90, 2 at 3.00 and 2 at 3.07 Å)"}, "shortest_distances_of_other_pairs_Å": {"Rb–Rb": 3.91, "Be–Be": 3.91}, "lowest_mixture_of_other_formulas": [{"formula": "Rb4BeAs2", "space_group": "R-3m", "share_of_atoms": 0.35, "formation_energy_eV_per_atom": -0.532, "structure_is_by_analogy": true}, {"formula": "Rb2BeH4", "space_group": "Pnma", "share_of_atoms": 0.35, "formation_energy_eV_per_atom": -0.39, "structure_is_by_analogy": true}, {"formula": "RbBeAs", "space_group": "C2/m", "share_of_atoms": 0.3, "formation_energy_eV_per_atom": -0.556, "structure_is_from": "OQMD"}], "energy_above_that_mixture_meV_per_atom": 61}, "notes_on_the_results": {"notes": ["Through its 2 As and 1 H, Be shares corners with 2 Be (Be–As–Be 123°). That count leaves out Rb.", "No moments survive from a start with parallel spins.", "The band gap is indirect, from a point near k = (0.5, 0.44, −0.5) to a point near k = (0.5, 0.49, 0). The least direct gap lies at a point near k = (0.5, 0.49, 0). Here k is in the reciprocal axes of the conventional cell."], "on_the_method": {"known_error": "On compounds with a large volume per atom in our tests, it missed measured formation enthalpies by 0.06 eV per atom and volumes by 1.7% on average. Its competing phases and elements may have used any of our builds. Put on one zero, their energies agreed within 0.13 meV per atom in nine of ten, but about one magnetic run in fifty ended in another state."}}, "run_times": {"relaxation_and_ground_state": ["The learned potential PET-MAD, first guess at the structure, which DFT may not use (10 atoms): 13 s on 4 vCPUs (AMD EPYC).", "r²SCAN+rVV10 single point, 2 runs (10 atoms): 6 s (36 k-points, spin-polarised) and 7 s (144 k-points) on 4 vCPUs (AMD EPYC).", "r²SCAN+rVV10 relaxation (10 atoms, 36 k-points, 5 steps): 4 s on 16 vCPUs (AMD EPYC).", "r²SCAN+rVV10 single point with band energies (10 atoms, 36 k-points, bands at 110 k-points): 8 s on 16 vCPUs (Intel Xeon).", "r²SCAN+rVV10 single point with band energies, 4 runs (10 atoms, 36 k-points): from 4 s (bands at 7 k-points) to 6 s (bands at 43 k-points) on 4 vCPUs (AMD EPYC), summing to 19 s.", "Together these used 6.2 vCPU-minutes."]}}